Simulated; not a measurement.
{"formula": "Ag2GaAl6", "space_group": "Immm", "property": "relaxed structure and formation energy", "method": {"name": "r²SCAN", "program": "dft", "known_error": "On alloys and other crystals with few anions or none in our tests, it missed measured formation enthalpies by 0.05 eV per atom and volumes by 1.5% on average. Its competing phases and elements may have used any of our builds. Put on one zero, their energies agreed within 0.13 meV per atom in nine of ten, but about one magnetic run in fifty ended in another state."}, "notes": ["The hull is built from a list of measured and predicted phases of these elements, in the same method. Most of those were relaxed by a learned potential and then loosely by DFT, which in a few left the potential's cell as it was.", "In our tests the cohesive energies of 22 transition metals missed by 0.4 eV per atom on average, and a compound carries its elements' errors in proportion.", "The states at the Fermi level are averaged over about 0.1 eV.", "A label such as Al1 counts that element's sites, in the structure's order.", "The formation energy is relative to fcc Ag, α-Ga and fcc Al.", "Our list of phases has no other structure of this formula, so none was compared."], "values": {"formation_energy_eV_per_atom": 0.068, "energy_above_hull_meV_per_atom": 87, "cohesive_energy_eV_per_atom": 3.28, "band_gap_eV": 0.0, "states_at_fermi_level_per_eV_per_atom": 0.37, "unenhanced_sommerfeld_coefficient_mJ_per_K2_per_mol_of_atoms": 0.88, "density_g_per_cm3": 4.99, "volume_Å3_per_atom": 16.56, "magnetic_order": "none", "dimensions_of_bonding": 3, "is_polar": false, "nearest_neighbours_Å": {"Ag–Ga": 2.78, "Al–Al": 2.79}, "neighbours": {"Ag": "1 Ga at 2.78 Å, 10 Al (4 at 2.85, 4 at 2.87 and 2 at 2.89 Å) and 1 Ag at 2.89 Å [cuboctahedron]", "Ga": "2 Ag at 2.78 Å and 10 Al (8 at 2.87 and 2 at 2.98 Å) [cuboctahedron]", "Al1": "7 Al (2 at 2.83 and 5 at 2.85 Å), 4 Ag at 2.85 Å and 1 Ga at 2.98 Å [cuboctahedron]", "Al2": "7 Al at 2.79 to 3.04 Å, 3 Ag (2 at 2.87 and 1 at 2.89 Å) and 2 Ga at 2.87 Å [cuboctahedron]"}, "shortest_distances_of_other_pairs_Å": {"Ga–Ga": 4.0}, "lowest_mixture_of_other_formulas": [{"formula": "AgAl", "space_group": "Pmmn", "share_of_atoms": 0.444, "formation_energy_eV_per_atom": -0.043, "structure_is_from": "Alexandria"}, {"formula": "Al", "share_of_atoms": 0.444}, {"formula": "Ga", "share_of_atoms": 0.111}], "energy_above_that_mixture_meV_per_atom": 87}, "structure": {"cell": {"a": 4, "b": 8.453, "c": 8.814}, "sites": [["Ag", "4g", 0, 0.329, 0], ["Ga", "2a", 0, 0, 0], ["Al", "4i", 0, 0, 0.3386], ["Al", "8l", 0, 0.3348, 0.3277]], "relaxed_in": "r²SCAN", "before_relaxation": {"source": "a calculated one from the Alexandria database", "space_group": "C2/m", "cell": {"a": 9.294, "b": 8.741, "c": 4.142, "beta": 113.43}, "sites": [["Ag", "4g", 0, 0.3344, 0], ["Ga", "2a", 0, 0, 0], ["Al", "4i", 0.333, 0, 0.3363], ["Al", "8j", 0.1685, 0.168, 0.672]]}}, "notes_on_the_results": {"notes": ["DFT reaches this structure both by itself and after a learned potential has taken the relaxation's first steps. No distortion of lower symmetry was looked for, except any that an order of spins or orbitals brings, so the crystal may be unstable against one.", "The crystal's relaxation began in space group C2/m with 9 atoms in the primitive cell, and ended within 0.03 Å of the higher symmetry of space group Immm.", "No moments survive from a start with parallel spins."]}, "run_times": {"relaxation_and_ground_state": ["The learned potential PET-MAD, first guess at the structure, which DFT may not use (9 atoms): 13 s on 4 vCPUs (AMD EPYC).", "r²SCAN single point, 3 runs (9 atoms): from 10 s (81 k-points, spin-polarised) to 12 s (256 k-points, light settings) on 4 vCPUs (AMD EPYC), summing to 32 s.", "r²SCAN single point (9 atoms, 256 k-points, spin-polarised, light settings): 7 s on 16 vCPUs (AMD EPYC).", "r²SCAN relaxation, 3 runs (9 atoms): from 18 s (288 k-points, 15 steps) to 24 s (576 k-points, 7 steps) on 16 vCPUs (AMD EPYC), summing to 64 s.", "r²SCAN relaxation (9 atoms, 90 k-points, 9 steps): 14 s on 4 vCPUs (AMD EPYC).", "r²SCAN single point with band energies (9 atoms, 288 k-points, bands at 407 k-points): 10 s on 16 vCPUs (AMD EPYC).", "Together these used 26 vCPU-minutes."]}}